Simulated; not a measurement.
{"material": "RhGe on InP(001)", "family": "semiconductors under one contact", "design": {"semiconductor": "InP", "face": "(001)", "contact": "RhGe"}, "name": "RhGe on InP(001)", "semiconductor": "InP", "semiconductor_face": "(001)", "contact": "RhGe", "contact_structure": "MnP type", "contact_space_group": "Pnma", "spin": "none, so any magnetic order is left out", "terminating_element": null, "segregated_element": null, "method": "Periodic cells of alternating semiconductor and contact, each with two interfaces and its own orientation of the contact, which takes the strain. The learned potential PET-MAD chose each cell's endings and arrangement. Our DFT code then relaxed all but the semiconductor's middle in r²SCAN (PAW, 480 eV). A barrier joins r²SCAN's Fermi level to the bulk's HSE06 band edges through the electrostatic potential in that middle, with spin–orbit coupling in the valence edge. It and the interface energy are means of the cell's two interfaces. The interface energy is against the bulk semiconductor and the strained contact, whose strain energy is the learned potential's, at the chemical potentials given, which are in the middle of any range that is left free, and against the pure element for any added atoms. That with no reservoir has each cell at the potentials that favour it least, of those that the two crystals allow. A relaxation has settled once its forces are under 0.12 eV/Å and the next step promises under 0.03 eV, or once they are under 0.35 eV/Å and two steps have gained under 0.03 eV.", "check_against_measurements": {"summary": "The calculated electron barriers were compared with 84 published values, for cleanly laid metals and a few silicides on 16 semiconductors, and their difference between two semiconductors under one contact was 0.42 eV off (root mean square), or 0.38 eV without two partly finished cases. Diamond, SiC, GaN and ZnO were then set aside, as their barriers had been 0.6 to 1.2 eV off in separate checks of changing the contact, and on the other eleven it was 0.30 eV off, against 0.58 eV for predicting none, with barriers that were 0.16 eV too low on average, and nearly 0.4 eV on ZnS, ZnTe and CdTe. The difference between two contacts on one III–V crystal was worse than predicting none, and so was that between two nitrides or other such compounds on Si or Ge. On Ge, counting a later comparison, six of the seven contacts that were calculated under 0.35 eV measure 0.49 to 0.60. The ordered alloys, InAs, GaSb, AlSb, AlP, BP, BAs, BeTe, CdSe, the polar faces of CdS, compound contacts on any of these but Si and Ge, hole barriers, interface energies and the effect of changing the face are unchecked.", "properties": {"electron barrier": {"bar": "missed, with an error in a change of 0.42 eV, against a bar of 0.40 and 1.50 for predicting no change, once two partly finished cases are counted", "least_change_taken_as_resolved": "0.45 eV"}}, "failed": {"a barrier's change between two contacts on one III–V crystal": "an error in a change of 0.22 eV, against a bar of 0.40 and 0.17 for predicting no change", "a barrier's change between two nitrides or other such compounds on Si or Ge": "an error in a change of 0.36 eV, against a bar of 0.40 and 0.26 for predicting no change"}}, "notes": ["every interface is clean and at 0 K; the search lets the outer 3 to 4 Å of each crystal mix, which for a reactive metal can take up most or all of the contact, as that may be only 11 Å thick", "the search is short and can miss the lowest arrangement, and the barriers have no image lowering or band bending", "the k-mesh is shifted to leave out the zone's centre, so states at a band's very edge aren't sampled; a negative barrier means that the Fermi level lies in the band, and its size is rough", "VASP supplied the band edges' small steps from the k-mesh to the true extrema, and the spin–orbit shift"], "caution": "Some of these results are doubtful; see the notes after them.", "electron_barrier_eV": 0.45, "hole_barrier_eV": 0.89, "hse06_band_gap_eV": 1.34, "interface_energy_J_per_m2": 0.76, "interface_energy_with_no_reservoir_J_per_m2": 1.23, "values_are": "means over the cells", "cells_without_a_result": 0, "barrier_standard_error_eV": 0.07, "barrier_standard_error_is": "from the 0.14 eV by which such a contact's cells usually scatter", "chemical_potentials_against_the_elements_eV": {"In": -0.38, "P": -0.38, "Rh": -0.56, "Ge": -0.56}, "cells": [{"contact_face": "(100)", "contact_strains_percent": [2.7, -0.7], "area_angstrom2": 87.1, "formula": "Ge40In41P46Rh48", "electron_barrier_eV": 0.32, "hole_barrier_eV": 1.01, "interface_energy_J_per_m2": 0.81, "rough_electron_barriers_at_the_semiconductors_upper_and_lower_faces_from_the_field_in_its_middle_eV": [0.42, 0.23], "k_mesh": [4, 4, 1], "largest_force_eV_per_angstrom": 0.102, "relaxation_settled": true, "thickest_mixed_layer_angstrom": 0.0, "contact_atoms": 88, "contact_atoms_over_3.6_angstrom_from_the_semiconductors": 60, "structure_from_the_learned_potential": {"lattice_angstrom": [[4.174, 8.349, 0.0], [-8.349, 4.174, 0.0], [2.75, -2.946, 40.452]], "species": ["Rh", "Rh", "Rh", "Rh", "Rh", "Rh", "Rh", "Rh", "Ge", "Ge", "Ge", "Ge", "Ge", "Ge", "Ge", "Ge", "Rh", "Rh", "Rh", "Rh", "Rh", "Rh", "Rh", "Rh", "P", "P", "P", "P", "P", "In", "In", "In", "In", "In", "In", "P", "P", "P", "P", "P", "In", "In", "In", "In", "In", "P", "P", "P", "P", "P", "In", "In", "In", "In", "In", "P", "P", "P", "P", "P", "In", "In", "In", "In", "In", "P", "P", "P", "P", "P", "In", "In", "In", "In", "In", "P", "P", "P", "P", "P", "In", "In", "In", "In", "In", "P", "P", "P", "P", "P", "In", "In", "In", "In", "In", "P", "P", "P", "P", "P", "In", "In", "In", "In", "In", "P", "P", "P", "P", "P", "P", "Rh", "Rh", "Rh", "Rh", "Rh", "Rh", "Rh", "Rh", "Ge", "Ge", "Ge", "Ge", "Ge", "Ge", "Ge", "Ge", "Rh", "Rh", "Rh", "Rh", "Rh", "Rh", "Rh", "Rh", "Ge", "Ge", "Ge", "Ge", "Ge", "Ge", "Ge", "Ge", "Rh", "Rh", "Rh", "Rh", "Rh", "Rh", "Rh", "Rh", "Ge", "Ge", "Ge", "Ge", "Ge", "Ge", "Ge", "Ge", "Rh", "Rh", "Rh", "Rh", "Rh", "Rh", "Rh", "Rh", "Ge", "Ge", "Ge", "Ge", "Ge", "Ge", "Ge", "Ge"], "cartesian_positions_angstrom": [[-1.332, 1.974, -15.988], [-0.391, 9.272, -15.976], [-3.866, 3.965, -15.994], [-3.726, 8.183, -15.945], [-2.814, 11.211, -15.953], [-6.736, 7.153, -15.946], [2.32, 6.087, -15.935], [-0.822, 5.072, -15.951], [-5.942, 4.863, -14.953], [3.503, 8.032, -14.942], [-2.922, 6.011, -14.945], [0.29, 7.016, -14.94], [-3.182, 2.26, -14.323], [-2.244, 9.423, -14.263], [-5.655, 8.621, -14.153], [-0.142, 3.591, -14.104], [-0.994, 1.481, -13.244], [-4.128, 4.454, -13.195], [-3.689, 7.672, -13.112], [-0.118, 8.653, -13.148], [-2.974, 11.716, -13.102], [-6.464, 6.37, -13.11], [-1.272, 5.676, -13.12], [2.445, 6.755, -13.035], [-0.859, 10.836, -12.342], [-4.064, 9.815, -12.146], [0.391, 6.613, -12.007], [-7.843, 5.055, -11.712], [-4.528, 6.096, -11.695], [-2.002, 3.586, -11.652], [1.63, 9.141, -11.172], [-2.093, 6.611, -10.662], [2.341, 6.102, -10.289], [-2.247, 10.532, -10.239], [-6.368, 6.22, -9.986], [-2.08, 4.377, -9.115], [2.112, 8.238, -8.866], [-2.066, 8.398, -8.883], [2.067, 4.17, -8.733], [-6.251, 4.109, -8.638], [0.016, 8.32, -7.404], [-4.023, 4.134, -7.435], [-4.119, 8.31, -7.342], [-0.031, 0.033, -7.291], [-0.146, 4.238, -7.451], [-4.142, 2.064, -5.934], [-4.156, 6.208, -5.918], [-4.186, 10.42, -5.899], [-0.022, 2.162, -5.924], [-0.013, 6.264, -5.907], [2.087, 6.262, -4.428], [-2.087, 2.087, -4.428], [-2.087, 6.262, -4.428], [-2.087, 10.436, -4.428], [-6.262, 6.262, -4.428], [2.087, 8.349, -2.952], [-2.087, 4.174, -2.952], [-2.087, 8.349, -2.952], [-6.262, 4.174, -2.952], [2.087, 4.174, -2.952], [-4.174, 8.349, -1.476], [0.0, 0.0, -1.476], [0.0, 4.174, -1.476], [0.0, 8.349, -1.476], [-4.174, 4.174, -1.476], [-4.174, 10.436, 0.0], [0.0, 2.087, 0.0], [0.0, 6.262, 0.0], [-4.174, 2.087, 0.0], [-4.174, 6.262, 0.0], [-2.087, 6.262, 1.476], [-2.087, 10.436, 1.476], [-6.262, 6.262, 1.476], [2.087, 6.262, 1.476], [-2.087, 2.087, 1.476], [-2.087, 8.349, 2.952], [-6.262, 4.174, 2.952], [2.087, 4.174, 2.952], [2.087, 8.349, 2.952], [-2.087, 4.174, 2.952], [0.0, 4.174, 4.428], [0.0, 8.349, 4.428], [-4.174, 4.174, 4.428], [-4.174, 8.349, 4.428], [0.0, 0.0, 4.428], [-0.006, 6.258, 5.926], [-4.157, 2.081, 5.894], [-4.176, 6.267, 5.919], [-4.234, 10.436, 5.898], [0.052, 2.091, 5.908], [-6.238, 6.295, 7.446], [2.057, 6.27, 7.446], [-2.04, 2.109, 7.341], [-2.096, 6.263, 7.402], [-2.119, 10.384, 7.297], [-6.278, 4.087, 8.762], [-2.054, 4.168, 8.869], [2.042, 8.428, 8.864], [-2.142, 8.362, 8.872], [-6.207, 8.377, 8.952], [-4.197, 3.852, 10.202], [-4.177, 12.357, 10.267], [-0.078, 8.658, 10.309], [-0.004, 4.199, 10.42], [-4.113, 8.329, 10.522], [0.504, 1.935, 11.57], [-4.528, 5.972, 11.685], [0.429, 6.517, 11.715], [-4.398, 10.443, 11.934], [-0.824, 10.495, 12.276], [-1.803, 3.423, 12.543], [-3.95, 4.084, 13.07], [-0.234, 8.344, 13.12], [-2.711, 11.413, 13.132], [-6.215, 6.166, 13.191], [2.074, 6.298, 13.243], [-0.912, 1.372, 13.293], [-3.432, 7.111, 13.282], [-0.711, 5.304, 13.289], [-5.359, 8.348, 14.213], [-2.321, 9.18, 14.22], [-3.14, 1.779, 14.326], [0.163, 3.212, 14.364], [3.58, 7.723, 14.815], [-5.778, 4.524, 14.962], [-2.668, 5.57, 14.952], [0.394, 6.767, 15.072], [-3.736, 3.572, 15.972], [-0.454, 8.906, 15.992], [-2.779, 10.928, 16.0], [2.498, 5.82, 16.036], [-6.457, 6.841, 16.039], [-3.498, 7.851, 16.047], [-1.237, 1.634, 16.063], [-0.616, 4.738, 16.097], [-7.598, 4.845, 17.118], [1.74, 8.086, 17.128], [-4.478, 5.84, 17.131], [-1.452, 6.948, 17.176], [-0.88, 10.586, 17.732], [-4.012, 9.561, 17.743], [-1.891, 3.282, 17.754], [1.253, 4.356, 17.764], [-2.894, 11.515, 18.836], [2.309, 6.343, 18.846], [-3.95, 4.179, 18.831], [-0.838, 5.258, 18.87], [-6.349, 6.288, 18.849], [-1.091, 1.076, 18.858], [-3.314, 7.302, 18.873], [-0.134, 8.345, 18.836], [-0.057, 3.044, 19.956], [-3.182, 1.941, 19.937], [-5.314, 8.274, 19.964], [-2.172, 9.261, 19.943], [-5.81, 4.61, 20.552], [3.608, 7.713, 20.563], [-2.709, 5.63, 20.571], [0.448, 6.657, 20.564], [-2.668, 10.978, 21.647], [2.505, 5.77, 21.673], [-3.784, 3.643, 21.648], [-0.68, 4.706, 21.676], [-6.566, 6.859, 21.682], [-1.309, 1.605, 21.658], [-3.46, 7.874, 21.687], [-0.297, 8.881, 21.657], [-7.608, 4.852, 22.753], [1.767, 7.991, 22.744], [-4.536, 5.9, 22.786], [-1.411, 6.943, 22.771], [-0.809, 10.552, 23.355], [-3.95, 9.606, 23.378], [-1.939, 3.27, 23.352], [1.169, 4.402, 23.388]]}, "structure_relaxed_in_r2scan": {"lattice_angstrom": [[4.174, 8.349, 0.0], [-8.349, 4.174, 0.0], [2.75, -2.961, 40.433]], "species": ["Rh", "Rh", "Rh", "Rh", "Rh", "Rh", "Rh", "Rh", "Ge", "Ge", "Ge", "Ge", "Ge", "Ge", "Ge", "Ge", "Rh", "Rh", "Rh", "Rh", "Rh", "Rh", "Rh", "Rh", "P", "P", "P", "P", "P", "In", "In", "In", "In", "In", "In", "P", "P", "P", "P", "P", "In", "In", "In", "In", "In", "P", "P", "P", "P", "P", "In", "In", "In", "In", "In", "P", "P", "P", "P", "P", "In", "In", "In", "In", "In", "P", "P", "P", "P", "P", "In", "In", "In", "In", "In", "P", "P", "P", "P", "P", "In", "In", "In", "In", "In", "P", "P", "P", "P", "P", "In", "In", "In", "In", "In", "P", "P", "P", "P", "P", "In", "In", "In", "In", "In", "P", "P", "P", "P", "P", "P", "Rh", "Rh", "Rh", "Rh", "Rh", "Rh", "Rh", "Rh", "Ge", "Ge", "Ge", "Ge", "Ge", "Ge", "Ge", "Ge", "Rh", "Rh", "Rh", "Rh", "Rh", "Rh", "Rh", "Rh", "Ge", "Ge", "Ge", "Ge", "Ge", "Ge", "Ge", "Ge", "Rh", "Rh", "Rh", "Rh", "Rh", "Rh", "Rh", "Rh", "Ge", "Ge", "Ge", "Ge", "Ge", "Ge", "Ge", "Ge", "Rh", "Rh", "Rh", "Rh", "Rh", "Rh", "Rh", "Rh", "Ge", "Ge", "Ge", "Ge", "Ge", "Ge", "Ge", "Ge"], "cartesian_positions_angstrom": [[-1.332, 2.001, -15.966], [-0.402, 9.301, -15.98], [-3.839, 3.978, -16.002], [-3.713, 8.205, -15.927], [-2.844, 11.202, -15.995], [-6.74, 7.169, -15.928], [2.344, 6.109, -15.948], [-0.825, 5.093, -15.955], [-5.936, 4.839, -14.98], [3.499, 8.062, -14.976], [-2.918, 6.028, -14.977], [0.298, 7.045, -14.984], [-3.195, 2.273, -14.334], [-2.256, 9.464, -14.283], [-5.61, 8.633, -14.188], [-0.166, 3.581, -14.157], [-1.001, 1.499, -13.196], [-4.096, 4.485, -13.183], [-3.673, 7.638, -13.082], [-0.128, 8.664, -13.165], [-3.008, 11.735, -13.155], [-6.459, 6.394, -13.13], [-1.285, 5.678, -13.117], [2.457, 6.76, -13.047], [-0.878, 10.866, -12.332], [-4.035, 9.812, -12.108], [0.408, 6.61, -12.058], [-7.797, 5.053, -11.722], [-4.577, 6.095, -11.673], [-1.979, 3.589, -11.659], [1.648, 9.064, -11.206], [-2.123, 6.618, -10.676], [2.343, 6.084, -10.316], [-2.231, 10.53, -10.229], [-6.387, 6.214, -9.947], [-2.086, 4.376, -9.123], [2.108, 8.218, -8.868], [-2.058, 8.391, -8.87], [2.059, 4.18, -8.724], [-6.253, 4.102, -8.616], [0.021, 8.307, -7.396], [-4.014, 4.122, -7.436], [-4.12, 8.306, -7.344], [-0.04, 0.028, -7.291], [-0.154, 4.233, -7.453], [-4.145, 2.058, -5.921], [-4.157, 6.205, -5.913], [-4.185, 10.417, -5.892], [-0.021, 2.157, -5.914], [-0.015, 6.253, -5.895], [2.087, 6.262, -4.428], [-2.087, 2.087, -4.428], [-2.087, 6.262, -4.428], [-2.087, 10.436, -4.428], [-6.262, 6.262, -4.428], [2.087, 8.349, -2.952], [-2.087, 4.174, -2.952], [-2.087, 8.349, -2.952], [-6.262, 4.174, -2.952], [2.087, 4.174, -2.952], [-4.174, 8.349, -1.476], [0.0, 0.0, -1.476], [0.0, 4.174, -1.476], [0.0, 8.349, -1.476], [-4.174, 4.174, -1.476], [-4.174, 10.436, 0.0], [0.0, 2.087, 0.0], [0.0, 6.262, 0.0], [-4.174, 2.087, 0.0], [-4.174, 6.262, 0.0], [-2.087, 6.262, 1.476], [-2.087, 10.436, 1.476], [-6.262, 6.262, 1.476], [2.087, 6.262, 1.476], [-2.087, 2.087, 1.476], [-2.087, 8.349, 2.952], [-6.262, 4.174, 2.952], [2.087, 4.174, 2.952], [2.087, 8.349, 2.952], [-2.087, 4.174, 2.952], [0.0, 4.174, 4.428], [0.0, 8.349, 4.428], [-4.174, 4.174, 4.428], [-4.174, 8.349, 4.428], [0.0, 0.0, 4.428], [-0.001, 6.259, 5.922], [-4.154, 2.081, 5.891], [-4.168, 6.265, 5.911], [-4.228, 10.438, 5.894], [0.058, 2.089, 5.903], [-6.224, 6.292, 7.443], [2.062, 6.268, 7.449], [-2.035, 2.1, 7.34], [-2.092, 6.275, 7.402], [-2.113, 10.374, 7.3], [-6.259, 4.082, 8.764], [-2.057, 4.164, 8.852], [2.059, 8.424, 8.876], [-2.116, 8.364, 8.884], [-6.179, 8.371, 8.936], [-4.184, 3.877, 10.224], [-4.147, 12.375, 10.269], [-0.048, 8.654, 10.339], [0.017, 4.223, 10.372], [-4.092, 8.342, 10.534], [0.497, 1.968, 11.591], [-4.55, 5.997, 11.659], [0.421, 6.474, 11.718], [-4.417, 10.453, 11.935], [-0.824, 10.48, 12.266], [-1.772, 3.42, 12.552], [-3.927, 4.086, 13.051], [-0.254, 8.31, 13.108], [-2.717, 11.412, 13.134], [-6.228, 6.227, 13.185], [2.085, 6.293, 13.262], [-0.964, 1.344, 13.265], [-3.435, 7.144, 13.258], [-0.74, 5.314, 13.336], [-5.344, 8.352, 14.24], [-2.326, 9.194, 14.228], [-3.169, 1.785, 14.347], [0.101, 3.159, 14.432], [3.604, 7.73, 14.913], [-5.78, 4.568, 14.978], [-2.726, 5.586, 14.969], [0.388, 6.72, 15.155], [-3.754, 3.556, 15.992], [-0.436, 8.899, 15.977], [-2.673, 10.958, 15.996], [2.501, 5.818, 16.035], [-6.444, 6.864, 16.02], [-3.499, 7.87, 16.032], [-1.271, 1.626, 16.048], [-0.705, 4.706, 16.115], [-7.603, 4.867, 17.108], [1.73, 8.079, 17.135], [-4.474, 5.849, 17.135], [-1.459, 6.95, 17.169], [-0.858, 10.571, 17.761], [-3.997, 9.595, 17.745], [-1.916, 3.266, 17.787], [1.224, 4.383, 17.762], [-2.872, 11.54, 18.838], [2.31, 6.345, 18.847], [-3.963, 4.187, 18.852], [-0.862, 5.258, 18.886], [-6.341, 6.3, 18.82], [-1.1, 1.066, 18.841], [-3.304, 7.31, 18.848], [-0.147, 8.341, 18.824], [-0.055, 3.037, 19.935], [-3.186, 1.932, 19.933], [-5.311, 8.278, 19.943], [-2.179, 9.271, 19.927], [-5.808, 4.618, 20.559], [3.611, 7.708, 20.56], [-2.718, 5.632, 20.578], [0.449, 6.645, 20.565], [-2.667, 10.984, 21.656], [2.509, 5.774, 21.667], [-3.785, 3.643, 21.663], [-0.686, 4.697, 21.679], [-6.566, 6.863, 21.651], [-1.308, 1.612, 21.637], [-3.456, 7.883, 21.656], [-0.31, 8.88, 21.627], [-7.612, 4.86, 22.714], [1.758, 8.005, 22.707], [-4.536, 5.916, 22.768], [-1.412, 6.932, 22.721], [-0.808, 10.547, 23.342], [-3.952, 9.61, 23.364], [-1.941, 3.273, 23.347], [1.171, 4.408, 23.365]]}}, {"contact_face": "(110)", "contact_strains_percent": [2.7, 0.6], "area_angstrom2": 87.1, "formula": "Ge31In40P44Rh36", "electron_barrier_eV": 0.54, "hole_barrier_eV": 0.79, "interface_energy_J_per_m2": 0.81, "rough_electron_barriers_at_the_semiconductors_upper_and_lower_faces_from_the_field_in_its_middle_eV": [0.49, 0.59], "k_mesh": [4, 4, 1], "largest_force_eV_per_angstrom": 0.086, "relaxation_settled": true, "thickest_mixed_layer_angstrom": 1.0, "contact_atoms": 67, "contact_atoms_over_3.6_angstrom_from_the_semiconductors": 34, "structure_from_the_learned_potential": {"lattice_angstrom": [[4.174, 8.349, 0.0], [-8.349, 4.174, 0.0], [1.344, -5.226, 36.49]], "species": ["Rh", "Rh", "Rh", "Rh", "Ge", "Ge", "Ge", "Ge", "Rh", "Rh", "Rh", "Rh", "Ge", "Ge", "Ge", "Ge", "Rh", "Rh", "Rh", "Rh", "P", "P", "P", "P", "In", "In", "In", "In", "In", "P", "P", "P", "P", "P", "In", "In", "In", "In", "In", "P", "P", "P", "P", "P", "In", "In", "In", "In", "In", "P", "P", "P", "P", "P", "In", "In", "In", "In", "In", "P", "P", "P", "P", "P", "In", "In", "In", "In", "In", "P", "P", "P", "P", "P", "In", "In", "In", "In", "In", "P", "P", "P", "P", "P", "In", "In", "In", "In", "In", "P", "P", "P", "P", "P", "In", "In", "In", "In", "In", "P", "P", "P", "Rh", "P", "Rh", "Rh", "Rh", "Ge", "P", "Ge", "Ge", "Rh", "Rh", "Rh", "Rh", "Ge", "Ge", "Ge", "Ge", "Rh", "Rh", "Rh", "Rh", "Ge", "Ge", "Ge", "Ge", "Rh", "Rh", "Rh", "Rh", "Ge", "Ge", "Ge", "Ge", "Rh", "Rh", "Rh", "Rh", "Ge", "Ge", "Ge", "Ge", "Rh", "Rh", "Rh", "Rh", "Ge", "Ge", "Ge", "Ge"], "cartesian_positions_angstrom": [[-5.68, 4.705, -15.5], [-3.653, 8.883, -15.518], [0.54, 6.757, -15.423], [-1.57, 2.591, -15.372], [-1.714, 10.501, -14.972], [0.341, 4.266, -14.928], [0.55, 1.45, -14.691], [-1.664, 7.605, -14.713], [-5.937, 7.285, -14.133], [-3.844, 11.434, -14.164], [0.28, 9.302, -14.053], [-1.726, 5.1, -13.894], [-4.379, 5.334, -13.45], [1.973, 7.494, -13.456], [-4.699, 9.241, -13.166], [-2.734, 2.937, -13.107], [-3.182, 7.368, -12.826], [-5.322, 3.197, -12.829], [1.088, 5.255, -12.731], [-0.729, 1.129, -12.676], [-1.095, 8.507, -12.322], [1.004, 2.822, -12.238], [-0.879, 6.292, -12.01], [-3.29, 12.047, -12.051], [-1.932, 2.064, -10.47], [1.933, 6.128, -10.399], [-5.697, 6.305, -10.387], [-1.942, 10.414, -10.391], [-2.706, 6.293, -10.205], [2.059, 8.288, -8.983], [-2.134, 4.105, -8.909], [-6.183, 4.207, -8.882], [-2.143, 8.394, -8.8], [-6.207, 8.328, -8.799], [0.003, 8.323, -7.414], [-4.173, 4.125, -7.338], [-4.183, 8.42, -7.28], [0.017, 0.012, -7.477], [-0.017, 4.161, -7.422], [-4.167, 2.038, -5.892], [-4.162, 6.255, -5.9], [-4.176, 10.521, -5.881], [-0.011, 2.074, -5.938], [-0.004, 6.241, -5.924], [2.087, 6.262, -4.428], [-2.087, 2.087, -4.428], [-2.087, 6.262, -4.428], [-2.087, 10.436, -4.428], [-6.262, 6.262, -4.428], [2.087, 8.349, -2.952], [-2.087, 4.174, -2.952], [-2.087, 8.349, -2.952], [-6.262, 4.174, -2.952], [2.087, 4.174, -2.952], [-4.174, 8.349, -1.476], [0.0, 0.0, -1.476], [0.0, 4.174, -1.476], [0.0, 8.349, -1.476], [-4.174, 4.174, -1.476], [-4.174, 10.436, 0.0], [0.0, 2.087, 0.0], [0.0, 6.262, 0.0], [-4.174, 2.087, 0.0], [-4.174, 6.262, 0.0], [-2.087, 6.262, 1.476], [-2.087, 10.436, 1.476], [-6.262, 6.262, 1.476], [2.087, 6.262, 1.476], [-2.087, 2.087, 1.476], [-2.087, 8.349, 2.952], [-6.262, 4.174, 2.952], [2.087, 4.174, 2.952], [2.087, 8.349, 2.952], [-2.087, 4.174, 2.952], [0.0, 4.174, 4.428], [0.0, 8.349, 4.428], [-4.174, 4.174, 4.428], [-4.174, 8.349, 4.428], [0.0, 0.0, 4.428], [-0.025, 6.273, 5.882], [-4.173, 2.094, 5.928], [-4.193, 6.268, 5.935], [-4.165, 10.426, 5.902], [0.052, 2.069, 5.89], [-6.269, 6.208, 7.448], [2.069, 6.28, 7.335], [-2.023, 2.045, 7.344], [-2.095, 6.379, 7.392], [-2.105, 10.375, 7.417], [-1.988, 4.218, 8.718], [1.985, 8.331, 8.833], [2.029, 4.192, 8.812], [-6.366, 4.094, 8.963], [-1.933, 8.376, 9.036], [-4.098, 3.514, 9.947], [-4.202, 8.468, 10.188], [-0.017, 4.738, 10.299], [3.959, 8.173, 10.45], [0.23, 8.433, 10.846], [-1.033, 2.04, 11.82], [-4.812, 6.466, 11.924], [3.03, 6.172, 12.06], [-3.291, 2.427, 12.217], [-3.596, 4.677, 12.312], [0.486, 6.214, 12.476], [-5.813, 3.951, 12.844], [-3.758, 8.391, 12.828], [0.23, 3.81, 13.007], [-1.898, 10.033, 13.227], [-1.754, 7.043, 13.319], [0.3, 0.85, 13.474], [-6.132, 6.728, 13.83], [0.006, 8.737, 13.972], [-2.036, 4.593, 13.97], [-4.002, 10.887, 14.009], [1.756, 6.913, 14.452], [-4.552, 4.789, 14.726], [-2.791, 2.296, 14.732], [-5.009, 8.71, 14.9], [0.851, 4.679, 15.288], [-1.289, 10.892, 15.398], [-3.334, 6.806, 15.391], [2.967, 8.807, 15.439], [-1.422, 8.398, 15.942], [0.754, 2.168, 15.92], [-3.382, 11.791, 16.31], [-1.288, 5.543, 16.205], [-3.561, 9.276, 16.844], [-1.439, 3.045, 16.712], [-5.633, 5.07, 16.92], [0.624, 7.207, 16.734], [-3.962, 3.186, 17.328], [2.214, 5.295, 17.346], [-4.459, 7.104, 17.673], [1.803, 9.186, 17.614], [-2.797, 5.201, 18.174], [3.428, 7.269, 18.228], [-0.727, 9.372, 18.177], [1.377, 3.104, 18.226], [-0.86, 6.862, 18.736], [-7.177, 4.756, 18.806], [-2.893, 10.232, 19.077], [-0.777, 3.998, 19.005], [-3.015, 7.733, 19.609], [-0.963, 1.507, 19.519], [-5.132, 3.548, 19.601], [1.162, 5.662, 19.625], [0.708, 9.999, 20.118], [-5.576, 7.917, 20.187], [-3.972, 5.541, 20.438], [2.385, 7.671, 20.534]]}, "structure_relaxed_in_r2scan": {"lattice_angstrom": [[4.174, 8.349, 0.0], [-8.349, 4.174, 0.0], [1.39, -5.248, 36.481]], "species": ["Rh", "Rh", "Rh", "Rh", "Ge", "Ge", "Ge", "Ge", "Rh", "Rh", "Rh", "Rh", "Ge", "Ge", "Ge", "Ge", "Rh", "Rh", "Rh", "Rh", "P", "P", "P", "P", "In", "In", "In", "In", "In", "P", "P", "P", "P", "P", "In", "In", "In", "In", "In", "P", "P", "P", "P", "P", "In", "In", "In", "In", "In", "P", "P", "P", "P", "P", "In", "In", "In", "In", "In", "P", "P", "P", "P", "P", "In", "In", "In", "In", "In", "P", "P", "P", "P", "P", "In", "In", "In", "In", "In", "P", "P", "P", "P", "P", "In", "In", "In", "In", "In", "P", "P", "P", "P", "P", "In", "In", "In", "In", "In", "P", "P", "P", "Rh", "P", "Rh", "Rh", "Rh", "Ge", "P", "Ge", "Ge", "Rh", "Rh", "Rh", "Rh", "Ge", "Ge", "Ge", "Ge", "Rh", "Rh", "Rh", "Rh", "Ge", "Ge", "Ge", "Ge", "Rh", "Rh", "Rh", "Rh", "Ge", "Ge", "Ge", "Ge", "Rh", "Rh", "Rh", "Rh", "Ge", "Ge", "Ge", "Ge", "Rh", "Rh", "Rh", "Rh", "Ge", "Ge", "Ge", "Ge"], "cartesian_positions_angstrom": [[-5.704, 4.665, -15.472], [-3.676, 8.843, -15.479], [0.52, 6.739, -15.382], [-1.611, 2.563, -15.356], [-1.73, 10.476, -14.971], [0.307, 4.226, -14.962], [0.535, 1.447, -14.695], [-1.715, 7.568, -14.671], [-5.967, 7.264, -14.143], [-3.868, 11.448, -14.167], [0.248, 9.27, -14.024], [-1.758, 5.069, -13.886], [-4.429, 5.284, -13.417], [1.986, 7.458, -13.437], [-4.721, 9.224, -13.165], [-2.764, 2.903, -13.095], [-3.255, 7.32, -12.761], [-5.379, 3.132, -12.77], [1.043, 5.216, -12.782], [-0.787, 1.119, -12.69], [-1.141, 8.475, -12.326], [0.962, 2.83, -12.273], [-0.89, 6.282, -12.016], [-3.382, 11.968, -12.016], [-1.916, 2.047, -10.443], [2.045, 6.143, -10.475], [-5.684, 6.333, -10.443], [-1.863, 10.475, -10.32], [-2.662, 6.306, -10.18], [2.055, 8.279, -8.978], [-2.132, 4.115, -8.908], [-6.191, 4.265, -8.866], [-2.125, 8.419, -8.797], [-6.187, 8.347, -8.836], [0.011, 8.325, -7.397], [-4.174, 4.138, -7.332], [-4.18, 8.431, -7.29], [0.009, 0.033, -7.463], [0.007, 4.174, -7.446], [-4.169, 2.048, -5.889], [-4.16, 6.27, -5.898], [-4.176, 10.526, -5.882], [-0.011, 2.098, -5.936], [-0.001, 6.24, -5.922], [2.087, 6.262, -4.428], [-2.087, 2.087, -4.428], [-2.087, 6.262, -4.428], [-2.087, 10.436, -4.428], [-6.262, 6.262, -4.428], [2.087, 8.349, -2.952], [-2.087, 4.174, -2.952], [-2.087, 8.349, -2.952], [-6.262, 4.174, -2.952], [2.087, 4.174, -2.952], [-4.174, 8.349, -1.476], [0.0, 0.0, -1.476], [0.0, 4.174, -1.476], [0.0, 8.349, -1.476], [-4.174, 4.174, -1.476], [-4.174, 10.436, 0.0], [0.0, 2.087, 0.0], [0.0, 6.262, 0.0], [-4.174, 2.087, 0.0], [-4.174, 6.262, 0.0], [-2.087, 6.262, 1.476], [-2.087, 10.436, 1.476], [-6.262, 6.262, 1.476], [2.087, 6.262, 1.476], [-2.087, 2.087, 1.476], [-2.087, 8.349, 2.952], [-6.262, 4.174, 2.952], [2.087, 4.174, 2.952], [2.087, 8.349, 2.952], [-2.087, 4.174, 2.952], [0.0, 4.174, 4.428], [0.0, 8.349, 4.428], [-4.174, 4.174, 4.428], [-4.174, 8.349, 4.428], [0.0, 0.0, 4.428], [-0.014, 6.271, 5.885], [-4.167, 2.096, 5.922], [-4.19, 6.27, 5.933], [-4.176, 10.428, 5.9], [0.037, 2.073, 5.892], [-6.273, 6.22, 7.434], [2.07, 6.275, 7.356], [-2.027, 2.053, 7.363], [-2.087, 6.374, 7.386], [-2.104, 10.37, 7.39], [-2.016, 4.222, 8.742], [1.985, 8.334, 8.856], [2.053, 4.186, 8.839], [-6.396, 4.096, 8.932], [-1.89, 8.381, 9.015], [-4.15, 3.56, 9.963], [-4.138, 8.495, 10.172], [-0.018, 4.739, 10.296], [3.977, 8.148, 10.452], [0.245, 8.44, 10.869], [-1.012, 2.014, 11.86], [-4.772, 6.482, 11.904], [3.069, 6.18, 12.091], [-3.264, 2.477, 12.229], [-3.624, 4.688, 12.361], [0.467, 6.208, 12.483], [-5.818, 3.93, 12.866], [-3.764, 8.427, 12.828], [0.196, 3.799, 13.004], [-1.927, 10.008, 13.202], [-1.734, 7.058, 13.29], [0.324, 0.848, 13.515], [-6.106, 6.712, 13.821], [-0.007, 8.765, 13.965], [-2.058, 4.614, 13.989], [-3.986, 10.895, 14.044], [1.762, 6.938, 14.432], [-4.564, 4.83, 14.757], [-2.813, 2.303, 14.77], [-5.04, 8.727, 14.91], [0.832, 4.7, 15.233], [-1.272, 10.918, 15.372], [-3.33, 6.847, 15.36], [2.957, 8.82, 15.444], [-1.434, 8.405, 15.932], [0.744, 2.193, 15.921], [-3.391, 11.811, 16.336], [-1.3, 5.565, 16.214], [-3.583, 9.284, 16.826], [-1.45, 3.049, 16.719], [-5.658, 5.08, 16.907], [0.624, 7.224, 16.681], [-3.965, 3.169, 17.327], [2.172, 5.281, 17.334], [-4.459, 7.116, 17.673], [1.816, 9.191, 17.634], [-2.805, 5.192, 18.159], [3.429, 7.244, 18.243], [-0.737, 9.363, 18.145], [1.362, 3.082, 18.243], [-0.828, 6.838, 18.711], [-7.163, 4.731, 18.825], [-2.907, 10.202, 19.075], [-0.803, 3.984, 19.021], [-3.0, 7.693, 19.616], [-0.955, 1.452, 19.572], [-5.121, 3.52, 19.585], [1.163, 5.622, 19.624], [0.708, 9.936, 20.102], [-5.574, 7.863, 20.183], [-3.947, 5.498, 20.431], [2.378, 7.625, 20.55]]}}, {"contact_face": "(100)", "contact_strains_percent": [3.9, -5.7], "area_angstrom2": 104.6, "formula": "Ge40In48P56Rh50", "electron_barrier_eV": 0.46, "hole_barrier_eV": 0.88, "interface_energy_J_per_m2": 0.73, "rough_electron_barriers_at_the_semiconductors_upper_and_lower_faces_from_the_field_in_its_middle_eV": [0.6, 0.31], "k_mesh": [4, 2, 1], "largest_force_eV_per_angstrom": 0.075, "relaxation_settled": true, "thickest_mixed_layer_angstrom": 0.0, "contact_atoms": 90, "contact_atoms_over_3.6_angstrom_from_the_semiconductors": 51, "structure_from_the_learned_potential": {"lattice_angstrom": [[4.174, 8.349, 0.0], [-8.349, 8.349, 0.0], [1.256, -2.604, 37.52]], "species": ["Rh", "Rh", "Rh", "Rh", "Rh", "Rh", "Rh", "Rh", "Rh", "Rh", "Ge", "Ge", "Ge", "Ge", "Ge", "Ge", "Ge", "Ge", "Ge", "Ge", "Rh", "Rh", "Rh", "Rh", "Rh", "Rh", "Rh", "Rh", "Rh", "Rh", "P", "P", "P", "P", "P", "P", "P", "In", "In", "In", "In", "In", "In", "P", "P", "P", "P", "P", "P", "In", "In", "In", "In", "In", "In", "P", "P", "P", "P", "P", "P", "In", "In", "In", "In", "In", "In", "P", "P", "P", "P", "P", "P", "In", "In", "In", "In", "In", "In", "P", "P", "P", "P", "P", "P", "In", "In", "In", "In", "In", "In", "P", "P", "P", "P", "P", "P", "In", "In", "In", "In", "In", "In", "P", "P", "P", "P", "P", "P", "In", "In", "In", "In", "In", "In", "P", "P", "P", "P", "P", "P", "In", "In", "In", "In", "In", "In", "P", "P", "P", "P", "P", "P", "P", "Rh", "Rh", "Rh", "Rh", "Rh", "Rh", "Rh", "Rh", "Rh", "Rh", "Ge", "Ge", "Ge", "Ge", "Ge", "Ge", "Ge", "Ge", "Ge", "Ge", "Rh", "Rh", "Rh", "Rh", "Rh", "Rh", "Rh", "Rh", "Rh", "Rh", "Ge", "Ge", "Ge", "Ge", "Ge", "Ge", "Ge", "Ge", "Ge", "Ge", "Rh", "Rh", "Rh", "Rh", "Rh", "Rh", "Rh", "Rh", "Rh", "Rh", "Ge", "Ge", "Ge", "Ge", "Ge", "Ge", "Ge", "Ge", "Ge", "Ge"], "cartesian_positions_angstrom": [[0.364, 4.457, -16.072], [-2.085, 14.56, -16.058], [-7.107, 9.483, -16.026], [-3.512, 5.113, -16.012], [-0.418, 7.871, -16.007], [2.294, 6.774, -15.999], [-4.344, 8.588, -15.985], [-5.158, 11.819, -15.982], [-1.22, 11.137, -15.972], [1.503, 10.139, -15.966], [-3.901, 15.816, -14.983], [-1.36, 5.864, -14.975], [-2.934, 12.519, -14.953], [-0.488, 2.439, -14.934], [-2.129, 9.154, -14.863], [-4.612, 6.688, -14.35], [1.882, 4.814, -14.264], [1.266, 8.272, -14.213], [0.411, 11.638, -14.191], [-5.491, 10.102, -14.184], [-2.657, 14.504, -13.21], [2.886, 6.709, -13.167], [-7.56, 9.128, -13.154], [-3.029, 5.372, -13.156], [-4.498, 12.281, -13.132], [-0.292, 4.462, -13.133], [-3.719, 8.637, -13.096], [2.122, 10.293, -13.074], [-0.883, 7.602, -13.032], [-1.827, 11.026, -12.972], [-0.909, 13.111, -12.336], [-5.788, 8.034, -12.328], [0.723, 6.253, -12.244], [-0.078, 9.65, -12.198], [0.004, 2.562, -11.979], [-3.949, 10.512, -11.808], [-4.232, 13.935, -11.569], [-2.171, 6.436, -10.854], [-6.211, 10.436, -10.417], [1.972, 10.487, -10.389], [-6.165, 6.151, -10.258], [-1.872, 10.458, -10.226], [2.054, 6.306, -10.096], [-2.13, 4.329, -9.054], [-2.071, 8.256, -8.958], [-6.277, 8.333, -8.878], [2.098, 8.458, -8.813], [-6.286, 12.469, -8.804], [-2.038, 12.482, -8.711], [0.024, 0.023, -7.344], [-0.106, 4.178, -7.453], [-0.037, 8.332, -7.382], [0.111, 12.55, -7.365], [-4.147, 8.337, -7.434], [-4.191, 12.495, -7.332], [-0.009, 2.124, -5.913], [-0.006, 6.238, -5.923], [0.01, 10.435, -5.92], [-4.163, 6.283, -5.906], [-4.173, 10.392, -5.906], [-4.176, 14.61, -5.905], [-6.262, 6.262, -4.428], [-6.262, 10.436, -4.428], [2.087, 6.262, -4.428], [-2.087, 2.087, -4.428], [-2.087, 6.262, -4.428], [-2.087, 10.436, -4.428], [-6.262, 8.349, -2.952], [2.087, 4.174, -2.952], [2.087, 8.349, -2.952], [-2.087, 4.174, -2.952], [-2.087, 8.349, -2.952], [-2.087, 12.524, -2.952], [0.0, 12.524, -1.476], [-4.174, 8.349, -1.476], [-4.174, 12.524, -1.476], [0.0, 0.0, -1.476], [0.0, 4.174, -1.476], [0.0, 8.349, -1.476], [-4.174, 6.262, 0.0], [-4.174, 10.436, 0.0], [-4.174, 14.611, 0.0], [0.0, 2.087, 0.0], [0.0, 6.262, 0.0], [0.0, 10.436, 0.0], [-2.087, 2.087, 1.476], [-2.087, 6.262, 1.476], [-2.087, 10.436, 1.476], [-2.087, 14.611, 1.476], [-6.262, 10.436, 1.476], [2.087, 6.262, 1.476], [-2.087, 4.174, 2.952], [-2.087, 8.349, 2.952], [-2.087, 12.524, 2.952], [-6.262, 8.349, 2.952], [2.087, 4.174, 2.952], [2.087, 8.349, 2.952], [0.0, 0.0, 4.428], [0.0, 4.174, 4.428], [0.0, 8.349, 4.428], [-4.174, 4.174, 4.428], [-4.174, 8.349, 4.428], [-4.174, 12.524, 4.428], [-0.046, 2.097, 5.887], [-0.009, 6.251, 5.927], [0.037, 10.444, 5.877], [-4.188, 6.239, 5.923], [-4.185, 10.457, 5.885], [-4.158, 14.598, 5.934], [-2.083, 14.528, 7.463], [-6.301, 10.49, 7.321], [2.089, 6.236, 7.402], [-2.105, 2.122, 7.422], [-2.106, 6.112, 7.415], [-2.06, 10.574, 7.301], [-2.108, 8.377, 8.593], [2.235, 8.361, 8.852], [-6.284, 8.412, 8.792], [1.937, 4.15, 8.898], [-1.836, 12.476, 8.989], [-2.022, 4.095, 9.061], [-4.149, 12.312, 10.006], [-0.002, 8.406, 10.019], [-4.122, 8.6, 10.095], [0.125, 0.454, 10.485], [0.052, 3.58, 10.716], [-3.641, 4.092, 11.124], [-3.546, 14.589, 11.338], [-0.998, 6.313, 11.362], [-1.491, 9.975, 11.644], [2.232, 5.721, 11.999], [-5.015, 10.762, 12.007], [-4.281, 7.234, 12.198], [1.704, 9.064, 12.231], [-7.218, 10.158, 12.728], [3.394, 7.532, 12.848], [-0.551, 8.181, 12.835], [-4.29, 12.923, 12.862], [-3.331, 9.363, 12.843], [-1.491, 11.801, 12.913], [-1.793, 2.785, 12.931], [0.179, 5.222, 12.973], [-2.543, 5.985, 12.982], [-6.358, 6.632, 13.04], [-5.642, 8.747, 14.013], [0.266, 10.446, 14.006], [-6.422, 12.104, 14.002], [-4.675, 5.322, 14.158], [1.198, 7.081, 14.175], [-0.509, 1.26, 14.504], [-3.052, 11.242, 14.664], [-2.198, 7.893, 14.708], [-1.389, 4.517, 14.757], [-3.864, 14.576, 14.86], [-6.726, 10.272, 15.718], [-0.038, 8.646, 15.743], [-3.966, 9.241, 15.758], [-4.76, 12.508, 15.785], [0.846, 5.174, 15.798], [-0.835, 11.84, 15.817], [2.783, 7.691, 15.824], [-5.839, 6.9, 15.828], [-2.218, 2.46, 15.833], [-3.079, 5.906, 15.859], [-0.087, 3.204, 16.928], [-0.866, 6.567, 16.88], [-1.785, 9.88, 16.919], [-2.556, 13.209, 16.907], [-7.551, 8.248, 16.91], [1.589, 9.058, 17.588], [-3.388, 4.038, 17.56], [-4.231, 7.405, 17.578], [-5.11, 10.706, 17.534], [2.452, 5.718, 17.545], [-7.28, 10.052, 18.616], [0.244, 5.071, 18.64], [-0.587, 8.389, 18.626], [-1.41, 11.734, 18.644], [-6.43, 6.715, 18.64], [-1.686, 2.73, 18.698], [-2.503, 6.066, 18.675], [-3.371, 9.417, 18.675], [-4.196, 12.708, 18.66], [3.334, 7.713, 18.674], [-6.402, 12.073, 19.739], [1.15, 7.067, 19.756], [0.292, 10.389, 19.762], [-4.678, 5.415, 19.738], [-5.544, 8.72, 19.764], [-0.546, 1.187, 20.395], [-1.384, 4.581, 20.433], [-2.163, 7.928, 20.402], [-3.035, 11.236, 20.41], [-3.885, 14.545, 20.399]]}, "structure_relaxed_in_r2scan": {"lattice_angstrom": [[4.174, 8.349, 0.0], [-8.349, 8.349, 0.0], [1.207, -2.61, 37.511]], "species": ["Rh", "Rh", "Rh", "Rh", "Rh", "Rh", "Rh", "Rh", "Rh", "Rh", "Ge", "Ge", "Ge", "Ge", "Ge", "Ge", "Ge", "Ge", "Ge", "Ge", "Rh", "Rh", "Rh", "Rh", "Rh", "Rh", "Rh", "Rh", "Rh", "Rh", "P", "P", "P", "P", "P", "P", "P", "In", "In", "In", "In", "In", "In", "P", "P", "P", "P", "P", "P", "In", "In", "In", "In", "In", "In", "P", "P", "P", "P", "P", "P", "In", "In", "In", "In", "In", "In", "P", "P", "P", "P", "P", "P", "In", "In", "In", "In", "In", "In", "P", "P", "P", "P", "P", "P", "In", "In", "In", "In", "In", "In", "P", "P", "P", "P", "P", "P", "In", "In", "In", "In", "In", "In", "P", "P", "P", "P", "P", "P", "In", "In", "In", "In", "In", "In", "P", "P", "P", "P", "P", "P", "In", "In", "In", "In", "In", "In", "P", "P", "P", "P", "P", "P", "P", "Rh", "Rh", "Rh", "Rh", "Rh", "Rh", "Rh", "Rh", "Rh", "Rh", "Ge", "Ge", "Ge", "Ge", "Ge", "Ge", "Ge", "Ge", "Ge", "Ge", "Rh", "Rh", "Rh", "Rh", "Rh", "Rh", "Rh", "Rh", "Rh", "Rh", "Ge", "Ge", "Ge", "Ge", "Ge", "Ge", "Ge", "Ge", "Ge", "Ge", "Rh", "Rh", "Rh", "Rh", "Rh", "Rh", "Rh", "Rh", "Rh", "Rh", "Ge", "Ge", "Ge", "Ge", "Ge", "Ge", "Ge", "Ge", "Ge", "Ge"], "cartesian_positions_angstrom": [[0.354, 4.608, -16.095], [-2.065, 14.618, -16.017], [-7.008, 9.402, -16.017], [-3.457, 5.121, -15.994], [-0.353, 7.815, -16.012], [2.376, 6.809, -15.981], [-4.231, 8.499, -15.981], [-5.125, 11.879, -15.985], [-1.181, 11.141, -15.929], [1.546, 10.102, -15.96], [-3.858, 15.869, -14.831], [-1.312, 5.874, -14.842], [-2.883, 12.538, -14.953], [-0.427, 2.462, -15.095], [-2.074, 9.139, -14.87], [-4.577, 6.627, -14.311], [1.943, 4.891, -14.31], [1.279, 8.255, -14.201], [0.495, 11.653, -14.213], [-5.371, 10.124, -14.266], [-2.611, 14.482, -13.08], [2.905, 6.73, -13.107], [-7.539, 9.556, -13.178], [-2.936, 5.367, -13.093], [-4.461, 12.307, -13.124], [-0.144, 4.168, -13.249], [-3.717, 8.61, -13.085], [2.172, 10.289, -13.067], [-0.919, 7.753, -12.997], [-1.747, 10.999, -12.883], [-0.833, 13.098, -12.274], [-5.888, 8.18, -12.5], [0.59, 6.171, -12.315], [0.048, 9.701, -12.178], [-0.231, 2.598, -11.631], [-3.915, 10.51, -11.845], [-4.25, 13.915, -11.497], [-2.178, 6.571, -10.831], [-6.233, 10.391, -10.496], [1.768, 10.478, -10.268], [-6.2, 6.104, -10.239], [-1.866, 10.483, -10.195], [1.935, 6.295, -10.188], [-2.186, 4.379, -9.049], [-2.061, 8.306, -8.908], [-6.245, 8.307, -8.929], [2.067, 8.398, -8.811], [-6.323, 12.448, -8.885], [-2.06, 12.476, -8.668], [0.03, -0.004, -7.385], [-0.126, 4.143, -7.489], [-0.025, 8.313, -7.336], [0.098, 12.568, -7.331], [-4.16, 8.355, -7.426], [-4.258, 12.498, -7.362], [-0.009, 2.096, -5.931], [-0.009, 6.201, -5.922], [0.009, 10.438, -5.906], [-4.168, 6.306, -5.89], [-4.183, 10.41, -5.906], [-4.18, 14.604, -5.914], [-6.262, 6.262, -4.428], [-6.262, 10.436, -4.428], [2.087, 6.262, -4.428], [-2.087, 2.087, -4.428], [-2.087, 6.262, -4.428], [-2.087, 10.436, -4.428], [-6.262, 8.349, -2.952], [2.087, 4.174, -2.952], [2.087, 8.349, -2.952], [-2.087, 4.174, -2.952], [-2.087, 8.349, -2.952], [-2.087, 12.524, -2.952], [0.0, 12.524, -1.476], [-4.174, 8.349, -1.476], [-4.174, 12.524, -1.476], [0.0, 0.0, -1.476], [0.0, 4.174, -1.476], [0.0, 8.349, -1.476], [-4.174, 6.262, 0.0], [-4.174, 10.436, 0.0], [-4.174, 14.611, 0.0], [0.0, 2.087, 0.0], [0.0, 6.262, 0.0], [0.0, 10.436, 0.0], [-2.087, 2.087, 1.476], [-2.087, 6.262, 1.476], [-2.087, 10.436, 1.476], [-2.087, 14.611, 1.476], [-6.262, 10.436, 1.476], [2.087, 6.262, 1.476], [-2.087, 4.174, 2.952], [-2.087, 8.349, 2.952], [-2.087, 12.524, 2.952], [-6.262, 8.349, 2.952], [2.087, 4.174, 2.952], [2.087, 8.349, 2.952], [0.0, 0.0, 4.428], [0.0, 4.174, 4.428], [0.0, 8.349, 4.428], [-4.174, 4.174, 4.428], [-4.174, 8.349, 4.428], [-4.174, 12.524, 4.428], [-0.056, 2.093, 5.881], [-0.008, 6.255, 5.93], [0.032, 10.441, 5.869], [-4.19, 6.238, 5.918], [-4.179, 10.459, 5.884], [-4.169, 14.601, 5.936], [-2.084, 14.531, 7.455], [-6.303, 10.497, 7.305], [2.086, 6.254, 7.424], [-2.117, 2.106, 7.42], [-2.109, 6.089, 7.414], [-2.051, 10.573, 7.306], [-2.115, 8.365, 8.587], [2.242, 8.377, 8.896], [-6.282, 8.413, 8.772], [1.908, 4.148, 8.885], [-1.85, 12.487, 8.999], [-2.038, 4.068, 9.052], [-4.182, 12.319, 9.996], [-0.017, 8.381, 10.006], [-4.127, 8.622, 10.081], [0.177, 0.456, 10.505], [0.029, 3.587, 10.722], [-3.748, 4.129, 11.041], [-3.594, 14.597, 11.294], [-0.978, 6.303, 11.342], [-1.457, 10.017, 11.582], [2.26, 5.713, 11.998], [-5.002, 10.754, 12.007], [-4.287, 7.228, 12.161], [1.736, 9.073, 12.276], [-7.163, 10.099, 12.741], [3.386, 7.543, 12.882], [-0.5, 8.205, 12.784], [-4.25, 12.884, 12.833], [-3.286, 9.387, 12.818], [-1.447, 11.781, 12.951], [-1.784, 2.779, 12.956], [0.19, 5.19, 12.959], [-2.547, 5.972, 12.942], [-6.384, 6.686, 12.997], [-5.583, 8.742, 14.046], [0.28, 10.46, 14.043], [-6.405, 12.09, 13.997], [-4.693, 5.368, 14.137], [1.173, 7.059, 14.198], [-0.484, 1.256, 14.51], [-3.038, 11.218, 14.7], [-2.166, 7.913, 14.679], [-1.414, 4.549, 14.781], [-3.864, 14.578, 14.877], [-6.718, 10.27, 15.727], [-0.031, 8.656, 15.754], [-3.943, 9.208, 15.788], [-4.76, 12.491, 15.779], [0.843, 5.151, 15.799], [-0.827, 11.886, 15.811], [2.764, 7.704, 15.833], [-5.848, 6.908, 15.821], [-2.201, 2.445, 15.825], [-3.093, 5.974, 15.842], [-0.087, 3.196, 16.918], [-0.859, 6.578, 16.864], [-1.766, 9.894, 16.928], [-2.568, 13.22, 16.894], [-7.56, 8.254, 16.901], [1.574, 9.051, 17.608], [-3.368, 4.066, 17.542], [-4.237, 7.418, 17.598], [-5.098, 10.713, 17.545], [2.46, 5.721, 17.533], [-7.268, 10.042, 18.609], [0.25, 5.066, 18.616], [-0.592, 8.393, 18.654], [-1.393, 11.748, 18.636], [-6.417, 6.722, 18.634], [-1.703, 2.73, 18.692], [-2.501, 6.075, 18.673], [-3.37, 9.427, 18.697], [-4.179, 12.722, 18.665], [3.328, 7.714, 18.677], [-6.36, 12.095, 19.69], [1.143, 7.059, 19.749], [0.274, 10.403, 19.789], [-4.656, 5.41, 19.722], [-5.566, 8.722, 19.794], [-0.568, 1.176, 20.388], [-1.336, 4.549, 20.419], [-2.184, 7.907, 20.443], [-3.011, 11.276, 20.419], [-3.855, 14.549, 20.402]]}}, {"contact_face": "(101)", "contact_strains_percent": [-2.5, -5.8], "area_angstrom2": 104.6, "formula": "Ge53In48P51Rh56", "electron_barrier_eV": 0.48, "hole_barrier_eV": 0.86, "interface_energy_J_per_m2": 0.71, "rough_electron_barriers_at_the_semiconductors_upper_and_lower_faces_from_the_field_in_its_middle_eV": [0.39, 0.57], "k_mesh": [4, 2, 1], "largest_force_eV_per_angstrom": 0.046, "relaxation_settled": true, "thickest_mixed_layer_angstrom": 0.1, "contact_atoms": 109, "contact_atoms_over_3.6_angstrom_from_the_semiconductors": 71, "structure_from_the_learned_potential": {"lattice_angstrom": [[8.349, 0.0, 0.0], [0.0, 12.523, 0.0], [1.259, 2.948, 39.721]], "species": ["Rh", "Rh", "Rh", "Rh", "Rh", "Rh", "Rh", "Rh", "Ge", "Ge", "Ge", "Ge", "Ge", "Ge", "Ge", "Ge", "Ge", "Ge", "Ge", "Ge", "Ge", "Ge", "Ge", "Ge", "Rh", "Rh", "Rh", "Rh", "Rh", "Rh", "Rh", "Rh", "Ge", "P", "P", "P", "P", "P", "P", "In", "In", "In", "In", "In", "In", "P", "P", "P", "P", "P", "P", "In", "In", "In", "In", "In", "In", "P", "P", "P", "P", "P", "P", "In", "In", "In", "In", "In", "In", "P", "P", "P", "P", "P", "P", "In", "In", "In", "In", "In", "In", "P", "P", "P", "P", "P", "P", "In", "In", "In", "In", "In", "In", "P", "P", "P", "P", "P", "P", "In", "In", "In", "In", "In", "In", "P", "P", "P", "P", "P", "P", "In", "In", "In", "In", "In", "In", "P", "P", "P", "P", "P", "P", "In", "In", "In", "In", "In", "In", "P", "P", "Rh", "P", "Ge", "Ge", "Rh", "Rh", "Ge", "Ge", "Rh", "Rh", "Rh", "Rh", "Rh", "Rh", "Rh", "Rh", "Rh", "Rh", "Rh", "Rh", "Rh", "Ge", "Ge", "Ge", "Ge", "Ge", "Ge", "Ge", "Ge", "Ge", "Ge", "Ge", "Ge", "Ge", "Ge", "Ge", "Ge", "Rh", "Rh", "Rh", "Rh", "Rh", "Rh", "Rh", "Rh", "Rh", "Rh", "Rh", "Rh", "Rh", "Rh", "Rh", "Rh", "Ge", "Ge", "Ge", "Ge", "Ge", "Ge", "Ge", "Ge", "Ge", "Ge", "Ge", "Ge", "Ge", "Ge", "Ge", "Ge", "Rh", "Rh", "Rh", "Rh", "Rh", "Rh", "Rh", "Rh"], "cartesian_positions_angstrom": [[5.619, 8.449, -16.485], [1.438, 10.106, -16.512], [1.454, 6.949, -16.48], [5.649, 11.821, -16.436], [5.661, 5.336, -16.414], [1.389, 3.798, -16.368], [1.411, 0.77, -16.374], [5.719, 2.293, -16.296], [3.27, 8.519, -16.222], [3.27, 5.384, -16.185], [3.317, 2.28, -16.13], [3.266, 11.71, -16.204], [8.006, 8.496, -15.821], [8.027, 11.694, -15.709], [8.019, 5.42, -15.673], [8.05, 2.251, -15.416], [6.065, 10.141, -14.706], [5.988, 6.951, -14.517], [6.122, 3.847, -14.298], [6.062, 0.7, -14.231], [2.392, 10.066, -14.107], [2.369, 3.866, -13.976], [2.506, 7.075, -13.934], [2.443, 0.668, -13.858], [4.263, 5.356, -13.848], [4.264, 11.6, -13.84], [0.058, 10.021, -13.921], [4.25, 2.348, -13.749], [0.111, 7.03, -13.848], [4.384, 8.721, -13.702], [0.08, 4.13, -13.523], [0.089, 0.37, -13.528], [6.904, 8.515, -12.536], [0.052, 2.237, -12.088], [4.144, 10.306, -11.91], [0.016, 5.781, -11.904], [8.327, 11.164, -11.937], [4.183, 5.153, -11.548], [4.195, 2.91, -11.482], [2.032, 10.497, -10.471], [6.426, 2.206, -10.378], [6.252, 10.513, -10.423], [6.299, 6.111, -10.34], [1.984, 2.19, -10.332], [2.053, 6.061, -10.32], [2.054, 8.319, -9.018], [6.24, 8.328, -8.953], [2.109, 0.034, -8.916], [6.257, 0.071, -8.915], [6.355, 4.148, -8.69], [2.041, 4.133, -8.66], [4.18, 12.55, -7.416], [4.205, 4.163, -7.341], [4.145, 8.353, -7.465], [0.008, 12.512, -7.438], [0.01, 4.174, -7.196], [-0.013, 8.341, -7.467], [4.178, 2.072, -5.879], [4.171, 6.291, -5.914], [4.171, 10.436, -5.946], [0.002, 2.02, -5.862], [0.002, 6.326, -5.868], [0.002, 10.42, -5.946], [6.262, 10.436, -4.428], [6.262, 2.087, -4.428], [6.262, 6.262, -4.428], [2.087, 10.436, -4.428], [2.087, 2.087, -4.428], [2.087, 6.262, -4.428], [6.262, 0.0, -2.952], [6.262, 4.174, -2.952], [6.262, 8.349, -2.952], [2.087, 0.0, -2.952], [2.087, 4.174, -2.952], [2.087, 8.349, -2.952], [0.0, 8.349, -1.476], [0.0, 12.524, -1.476], [0.0, 4.174, -1.476], [4.174, 8.349, -1.476], [4.174, 12.524, -1.476], [4.174, 4.174, -1.476], [0.0, 10.436, 0.0], [0.0, 2.087, 0.0], [0.0, 6.262, 0.0], [4.174, 10.436, 0.0], [4.174, 2.087, 0.0], [4.174, 6.262, 0.0], [2.087, 6.262, 1.476], [2.087, 10.436, 1.476], [2.087, 2.087, 1.476], [6.262, 6.262, 1.476], [6.262, 10.436, 1.476], [6.262, 2.087, 1.476], [2.087, 8.349, 2.952], [2.087, 0.0, 2.952], [2.087, 4.174, 2.952], [6.262, 8.349, 2.952], [6.262, 0.0, 2.952], [6.262, 4.174, 2.952], [4.174, 4.174, 4.428], [4.174, 8.349, 4.428], [4.174, 12.524, 4.428], [0.0, 4.174, 4.428], [0.0, 8.349, 4.428], [0.0, 0.0, 4.428], [4.177, 6.251, 5.896], [4.178, 10.446, 5.895], [4.187, 2.086, 5.905], [-0.007, 6.258, 5.89], [-0.007, 10.438, 5.889], [-0.005, 2.086, 5.963], [6.219, 2.085, 7.462], [6.267, 6.211, 7.368], [6.267, 10.486, 7.367], [2.135, 2.086, 7.419], [2.075, 6.206, 7.349], [2.076, 10.494, 7.348], [2.154, 8.351, 8.732], [6.161, 8.348, 8.789], [2.138, 12.513, 8.909], [2.137, 4.184, 8.907], [6.262, 12.49, 8.933], [6.26, 4.202, 8.93], [8.356, 8.349, 10.032], [0.068, 0.235, 10.399], [0.066, 3.938, 10.395], [4.175, 12.04, 10.467], [4.172, 4.664, 10.464], [4.116, 8.355, 10.44], [1.597, 10.08, 12.094], [1.595, 6.624, 12.082], [8.281, 2.086, 12.484], [2.236, 2.087, 12.503], [6.314, 6.767, 12.455], [6.313, 9.933, 12.467], [3.893, 10.085, 12.517], [3.894, 6.624, 12.51], [6.38, 0.537, 12.606], [6.381, 3.639, 12.597], [0.018, 8.355, 12.631], [8.187, 11.379, 12.709], [8.188, 5.322, 12.699], [4.0, 0.618, 12.848], [4.003, 3.552, 12.841], [5.888, 8.344, 14.371], [1.665, 6.734, 14.379], [1.667, 9.972, 14.391], [1.665, 0.648, 14.454], [1.665, 3.534, 14.446], [5.882, 11.454, 14.487], [5.88, 5.25, 14.473], [5.936, 2.094, 14.518], [3.508, 8.351, 14.493], [3.502, 11.54, 14.664], [3.501, 5.165, 14.642], [3.584, 2.088, 14.902], [8.271, 11.523, 15.203], [8.269, 5.184, 15.184], [8.227, 2.095, 15.235], [8.282, 8.35, 15.173], [6.281, 9.888, 16.358], [6.263, 0.496, 16.422], [6.272, 3.692, 16.414], [6.288, 6.799, 16.358], [2.662, 9.882, 16.836], [2.666, 0.514, 16.956], [2.654, 3.686, 16.922], [2.655, 6.803, 16.817], [0.299, 9.898, 17.095], [0.298, 0.532, 17.141], [0.292, 3.683, 17.138], [0.297, 6.786, 17.095], [4.513, 8.335, 17.078], [4.492, 11.446, 17.116], [4.52, 2.111, 17.187], [4.49, 5.254, 17.109], [6.357, 9.886, 18.862], [6.352, 0.532, 18.9], [6.352, 3.693, 18.904], [6.358, 6.783, 18.874], [2.227, 8.309, 18.861], [2.222, 11.425, 18.87], [2.216, 2.151, 18.905], [2.221, 5.265, 18.887], [8.213, 8.338, 19.103], [8.19, 11.472, 19.092], [8.191, 2.105, 19.126], [8.215, 5.239, 19.136], [4.585, 8.327, 19.594], [4.598, 11.469, 19.628], [4.594, 2.119, 19.675], [4.578, 5.245, 19.622], [2.61, 9.88, 20.765], [2.592, 0.523, 20.739], [2.605, 3.697, 20.829], [2.611, 6.779, 20.833], [7.336, 9.872, 21.286], [7.35, 0.544, 21.339], [7.335, 3.709, 21.325], [7.327, 6.764, 21.338], [4.972, 9.86, 21.503], [4.981, 0.534, 21.524], [4.968, 3.73, 21.564], [4.966, 6.776, 21.569], [0.839, 8.324, 21.533], [0.83, 11.456, 21.464], [0.835, 2.13, 21.524], [0.833, 5.24, 21.584]]}, "structure_relaxed_in_r2scan": {"lattice_angstrom": [[8.349, 0.0, 0.0], [0.0, 12.523, 0.0], [1.362, 2.951, 39.724]], "species": ["Rh", "Rh", "Rh", "Rh", "Rh", "Rh", "Rh", "Rh", "Ge", "Ge", "Ge", "Ge", "Ge", "Ge", "Ge", "Ge", "Ge", "Ge", "Ge", "Ge", "Ge", "Ge", "Ge", "Ge", "Rh", "Rh", "Rh", "Rh", "Rh", "Rh", "Rh", "Rh", "Ge", "P", "P", "P", "P", "P", "P", "In", "In", "In", "In", "In", "In", "P", "P", "P", "P", "P", "P", "In", "In", "In", "In", "In", "In", "P", "P", "P", "P", "P", "P", "In", "In", "In", "In", "In", "In", "P", "P", "P", "P", "P", "P", "In", "In", "In", "In", "In", "In", "P", "P", "P", "P", "P", "P", "In", "In", "In", "In", "In", "In", "P", "P", "P", "P", "P", "P", "In", "In", "In", "In", "In", "In", "P", "P", "P", "P", "P", "P", "In", "In", "In", "In", "In", "In", "P", "P", "P", "P", "P", "P", "In", "In", "In", "In", "In", "In", "P", "P", "Rh", "P", "Ge", "Ge", "Rh", "Rh", "Ge", "Ge", "Rh", "Rh", "Rh", "Rh", "Rh", "Rh", "Rh", "Rh", "Rh", "Rh", "Rh", "Rh", "Rh", "Ge", "Ge", "Ge", "Ge", "Ge", "Ge", "Ge", "Ge", "Ge", "Ge", "Ge", "Ge", "Ge", "Ge", "Ge", "Ge", "Rh", "Rh", "Rh", "Rh", "Rh", "Rh", "Rh", "Rh", "Rh", "Rh", "Rh", "Rh", "Rh", "Rh", "Rh", "Rh", "Ge", "Ge", "Ge", "Ge", "Ge", "Ge", "Ge", "Ge", "Ge", "Ge", "Ge", "Ge", "Ge", "Ge", "Ge", "Ge", "Rh", "Rh", "Rh", "Rh", "Rh", "Rh", "Rh", "Rh"], "cartesian_positions_angstrom": [[5.578, 8.371, -16.516], [1.413, 10.114, -16.528], [1.444, 6.912, -16.47], [5.639, 11.905, -16.444], [5.651, 5.282, -16.404], [1.386, 3.795, -16.378], [1.396, 0.761, -16.385], [5.679, 2.307, -16.345], [3.227, 8.515, -16.268], [3.263, 5.372, -16.188], [3.286, 2.271, -16.161], [3.25, 11.699, -16.244], [7.994, 8.48, -15.824], [8.018, 11.696, -15.718], [8.008, 5.402, -15.674], [8.02, 2.255, -15.544], [6.032, 10.119, -14.829], [5.936, 6.943, -14.53], [6.123, 3.792, -14.355], [6.048, 0.734, -14.31], [2.375, 10.072, -14.15], [2.329, 3.817, -14.006], [2.529, 7.066, -13.992], [2.401, 0.664, -13.949], [4.282, 5.287, -13.826], [4.287, 11.62, -13.835], [0.031, 10.018, -13.937], [4.226, 2.323, -13.764], [0.118, 7.01, -13.858], [4.367, 8.77, -13.72], [0.072, 4.168, -13.445], [0.072, 0.317, -13.441], [6.859, 8.508, -12.602], [0.065, 2.237, -12.091], [4.169, 10.332, -11.934], [0.063, 5.831, -11.886], [8.367, 11.113, -11.923], [4.2, 5.168, -11.543], [4.199, 2.909, -11.509], [2.064, 10.479, -10.44], [6.44, 2.207, -10.383], [6.286, 10.5, -10.402], [6.335, 6.161, -10.333], [1.995, 2.188, -10.333], [2.084, 6.086, -10.292], [2.073, 8.325, -8.991], [6.253, 8.345, -8.926], [2.115, 0.033, -8.922], [6.256, 0.073, -8.929], [6.351, 4.169, -8.727], [2.031, 4.134, -8.679], [4.184, 12.557, -7.411], [4.202, 4.162, -7.352], [4.158, 8.356, -7.439], [0.01, 12.519, -7.442], [-0.0, 4.175, -7.207], [-0.001, 8.342, -7.443], [4.179, 2.08, -5.884], [4.172, 6.283, -5.915], [4.172, 10.446, -5.941], [-0.0, 2.027, -5.868], [0.003, 6.318, -5.868], [0.003, 10.433, -5.944], [6.262, 10.436, -4.428], [6.262, 2.087, -4.428], [6.262, 6.262, -4.428], [2.087, 10.436, -4.428], [2.087, 2.087, -4.428], [2.087, 6.262, -4.428], [6.262, 0.0, -2.952], [6.262, 4.174, -2.952], [6.262, 8.349, -2.952], [2.087, 0.0, -2.952], [2.087, 4.174, -2.952], [2.087, 8.349, -2.952], [0.0, 8.349, -1.476], [0.0, 12.524, -1.476], [0.0, 4.174, -1.476], [4.174, 8.349, -1.476], [4.174, 12.524, -1.476], [4.174, 4.174, -1.476], [0.0, 10.436, 0.0], [0.0, 2.087, 0.0], [0.0, 6.262, 0.0], [4.174, 10.436, 0.0], [4.174, 2.087, 0.0], [4.174, 6.262, 0.0], [2.087, 6.262, 1.476], [2.087, 10.436, 1.476], [2.087, 2.087, 1.476], [6.262, 6.262, 1.476], [6.262, 10.436, 1.476], [6.262, 2.087, 1.476], [2.087, 8.349, 2.952], [2.087, 0.0, 2.952], [2.087, 4.174, 2.952], [6.262, 8.349, 2.952], [6.262, 0.0, 2.952], [6.262, 4.174, 2.952], [4.174, 4.174, 4.428], [4.174, 8.349, 4.428], [4.174, 12.524, 4.428], [0.0, 4.174, 4.428], [0.0, 8.349, 4.428], [0.0, 0.0, 4.428], [4.163, 6.249, 5.899], [4.163, 10.449, 5.898], [4.171, 2.087, 5.905], [-0.024, 6.261, 5.894], [-0.024, 10.437, 5.893], [-0.017, 2.087, 5.965], [6.202, 2.087, 7.456], [6.248, 6.21, 7.376], [6.248, 10.489, 7.374], [2.117, 2.087, 7.421], [2.059, 6.195, 7.349], [2.059, 10.503, 7.346], [2.114, 8.35, 8.725], [6.092, 8.35, 8.808], [2.11, 12.519, 8.92], [2.11, 4.178, 8.92], [6.238, 12.498, 8.938], [6.238, 4.199, 8.938], [8.301, 8.354, 10.009], [0.034, 0.263, 10.416], [0.035, 3.908, 10.416], [4.147, 12.074, 10.479], [4.147, 4.627, 10.478], [4.031, 8.359, 10.469], [1.558, 10.061, 12.145], [1.553, 6.653, 12.132], [8.267, 2.082, 12.525], [2.207, 2.078, 12.556], [6.237, 6.765, 12.482], [6.238, 9.95, 12.497], [3.827, 10.102, 12.52], [3.824, 6.604, 12.51], [6.364, 0.544, 12.607], [6.369, 3.626, 12.609], [-0.039, 8.36, 12.613], [8.136, 11.335, 12.698], [8.131, 5.375, 12.685], [3.981, 0.636, 12.867], [3.982, 3.525, 12.86], [5.874, 8.353, 14.357], [1.676, 6.742, 14.414], [1.681, 9.971, 14.426], [1.654, 0.616, 14.454], [1.657, 3.548, 14.448], [5.872, 11.452, 14.492], [5.866, 5.262, 14.469], [5.923, 2.08, 14.541], [3.502, 8.355, 14.538], [3.49, 11.554, 14.705], [3.485, 5.151, 14.662], [3.557, 2.074, 14.93], [8.26, 11.507, 15.216], [8.258, 5.196, 15.19], [8.227, 2.082, 15.264], [8.276, 8.355, 15.203], [6.307, 9.9, 16.362], [6.276, 0.497, 16.425], [6.29, 3.689, 16.393], [6.313, 6.796, 16.353], [2.692, 9.881, 16.846], [2.698, 0.509, 16.996], [2.676, 3.691, 16.924], [2.686, 6.808, 16.815], [0.322, 9.903, 17.094], [0.318, 0.511, 17.135], [0.306, 3.68, 17.116], [0.32, 6.784, 17.082], [4.548, 8.335, 17.057], [4.516, 11.432, 17.112], [4.539, 2.124, 17.182], [4.514, 5.259, 17.084], [6.397, 9.896, 18.862], [6.39, 0.526, 18.899], [6.393, 3.68, 18.892], [6.398, 6.778, 18.867], [2.267, 8.303, 18.845], [2.258, 11.391, 18.873], [2.248, 2.166, 18.899], [2.259, 5.288, 18.869], [8.246, 8.34, 19.096], [8.225, 11.477, 19.124], [8.224, 2.091, 19.134], [8.248, 5.234, 19.112], [4.629, 8.326, 19.574], [4.634, 11.468, 19.64], [4.628, 2.113, 19.67], [4.616, 5.238, 19.587], [2.682, 9.866, 20.762], [2.631, 0.522, 20.719], [2.669, 3.71, 20.795], [2.678, 6.784, 20.807], [7.404, 9.852, 21.251], [7.446, 0.541, 21.355], [7.408, 3.718, 21.264], [7.392, 6.776, 21.289], [5.033, 9.819, 21.495], [5.061, 0.548, 21.514], [5.03, 3.748, 21.537], [5.024, 6.761, 21.546], [0.914, 8.306, 21.525], [0.903, 11.412, 21.466], [0.903, 2.171, 21.514], [0.903, 5.259, 21.57]]}}], "notes_on_the_results": {"notes": ["in cells 1, 2 and 3 the two interfaces together are rich in the semiconductor's anions, as the search could choose among a face's endings and add atoms; a real contact with fewer to draw on could have another barrier", "the search could add or remove atoms at the chemical potentials given, as if from a reservoir, and the interface energy includes what that gained; had the two crystals been their only source, with pure elements left over, the same cells would give 1.23 J/m², or less if those elements reacted in turn", "the learned potential has this contact's own cell up to 4% from r²SCAN's, so its choice of cells, and the strain energy that the interface energy rests on, are less sure"]}, "run_times": ["structure search with the learned potential PET-MAD, 4 runs (151 to 208 atoms): 801 to 1,237 s each on 16 vCPUs (AMD EPYC).", "r²SCAN relaxation in our DFT code, 3 runs (151 to 194 atoms): 172 to 441 s each on 16 vCPUs (AMD EPYC).", "r²SCAN single point in our DFT code (175 atoms): 832 s on 60 vCPUs (Intel Xeon).", "r²SCAN single point in our DFT code, 3 runs (151 to 208 atoms): 113 to 332 s each on 60 vCPUs (AMD EPYC, Intel Xeon).", "r²SCAN relaxation in our DFT code (208 atoms): 224 s on 60 vCPUs (Intel Xeon)."]}